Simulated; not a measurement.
{"formula": "V6P2N", "space_group": "C2/m", "property": "Bader charges", "method": {"name": "r²SCAN, with Bader's analysis of the density", "program": "our DFT code", "known_error": "In our tests on over 100 crystals, our DFT code's and VASP's mean charges of an element differed by 0.01 e in the median, and by about 0.3 e at most, in perchlorates, where our DFT code's match a calculation with all the electrons."}, "notes": ["Sites are numbered by element in the order of the structure's list, and are given only where an element's atoms differ by 0.05 e or more.", "A Bader charge is not an oxidation state: in a salt it's usually smaller, and in an alloy it also counts how the atoms share the space.", "Our own script averages the atoms' charges, and gives any maximum of the density on a bond between two like atoms of a non-metal or metalloid to those atoms.", "Electrons between the atoms, as in an electride, count as an atom's unless the density has a maximum there."], "values": {"mean_charges_e": {"V": 0.83, "P": -1.64, "N": -1.7}, "charges_of_unlike_sites_e": {"V1": 0.78, "V2": 0.57, "V3": 1.14}, "mean_basin_volumes_Å3": {"V": 10.5, "P": 16.8, "N": 9.6}}, "structure": {"cell": {"a": 9.57, "b": 3.109, "c": 7.134, "beta": 90.58}, "sites": [["V", "4i", 0.0417, 0, 0.7215], ["V", "4i", 0.3539, 0, 0.5623], ["V", "4i", 0.3731, 0, 0.9515], ["P", "4i", 0.2599, 0, 0.2464], ["N", "2a", 0, 0, 0]], "relaxed_in": "r²SCAN", "starting_structure": "a calculated one from the Alexandria database"}, "ground_state": {"method": "r²SCAN", "program": "our DFT code", "energy_above_hull_meV_per_atom": 33, "magnetic_order": "none"}, "run_times": {"this_property": ["Our DFT code, r²SCAN single point with Bader charges (9 atoms, 864 k-points): 18 s on 16 vCPUs (AMD EPYC)."]}}